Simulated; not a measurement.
{"formula": "YMg4Cu", "space_group": "Pmma", "property": "electric field gradients and quadrupole couplings", "method": {"name": "r²SCAN", "program": "dft", "known_error": "In our tests on 74 crystals, 83 quadrupole couplings of various elements lay typically 10% from the measured ones, and within 25% four times in five, though small ones can be far off."}, "notes": ["The gradients are for atoms at rest. Vzz is the tensor's principal value of largest size. A coupling is the size of eQVzz/h, for the isotope's tabulated quadrupole moment Q (Stone, IAEA, INDC(NDS)-0833, 2021). A site's number counts its element's sites in the structure's order."], "caution": "Some of these results are doubtful; see the notes after them.", "structure": {"cell": {"a": 8.518, "b": 4.124, "c": 7.501}, "sites": [["Y", "2e", 0.25, 0, 0.4003], ["Mg", "2a", 0, 0, 0], ["Mg", "2f", 0.25, 0.5, 0.0522], ["Mg", "4j", 0.0617, 0.5, 0.6928], ["Cu", "2e", 0.25, 0, 0.7944]], "relaxed_in": "r²SCAN", "starting_structure": "a calculated one from the Alexandria database"}, "values": {"sites": {"Y": {"Vzz_1e21_V_per_m2": 4.24, "asymmetry": 0.45}, "Mg1": {"Vzz_1e21_V_per_m2": -1.29, "asymmetry": 0.44, "isotope": "25Mg", "quadrupole_coupling_size_MHz": 6.19, "highest_NQR_line_MHz": 1.79}, "Mg2": {"Vzz_1e21_V_per_m2": 0.56, "asymmetry": 0.47, "isotope": "25Mg", "quadrupole_coupling_size_MHz": 2.7, "highest_NQR_line_MHz": 0.778}, "Mg3": {"Vzz_1e21_V_per_m2": -0.5, "asymmetry": 0.84, "isotope": "25Mg", "quadrupole_coupling_size_MHz": 2.42, "highest_NQR_line_MHz": 0.658}, "Cu": {"Vzz_1e21_V_per_m2": 0.76, "asymmetry": 0.52, "Vzz_axis": "along c", "isotope": "63Cu", "quadrupole_coupling_size_MHz": 4.04, "highest_NQR_line_MHz": 2.11}}}, "ground_state": {"method": "r²SCAN", "program": "dft", "energy_above_hull_meV_per_atom": 19, "magnetic_order": "none"}, "notes_on_the_results": {"notes": ["At Cu, a coarser mesh of k-points changes the gradient by 8%.", "By Löwdin's projections, Cu's d orbitals hold 9.84 electrons, and dxy + dx²−y² − (dxz + dyz)/2 − dz² is +0.02, with z along the axis of Vzz. These counts move charge from anions to cations, so they compare only between sites with like neighbours, and to about 0.03 electron. A positive imbalance makes Vzz more positive, but uneven p orbitals, which aren't counted, often outweigh it.", "At Y, Mg1, Mg2 and Mg3, a coarser mesh of k-points may change the gradient by up to a quarter, or by 0.04 × 10²¹ V/m² where it is small.", "Where the asymmetry is near 1, Vzz's sign and axis say little.", "The remaining notes are on the crystal's structure and ground state.", "The crystal lies 19 meV per atom above another structure of this formula, one from the Materials Project in space group Cmmm."]}, "run_times": {"this_property": ["r²SCAN single point with electric field gradients, 2 runs (12 atoms): 8 s (360 k-points) and 10 s (720 k-points) on 16 vCPUs (AMD EPYC).", "r²SCAN single point (12 atoms, 360 k-points): 7 s on 16 vCPUs (AMD EPYC).", "Together these used 6.7 vCPU-minutes."]}}